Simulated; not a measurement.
{"material": "amorphous Si₇₆Y₁₇B₇ oxide", "family": "silicate glasses and oxynitrides", "design": {"base": "Si", "second": "Y", "second_percent": 17, "third": "B", "third_percent": 7, "fourth": null, "fourth_percent": 0, "nitrogen": 0}, "nominal_atomic_percent": {"B": 2.43, "O": 65.28, "Si": 26.39, "Y": 5.9}, "method": "One cell of this glass, which learned potentials quenched from the melt and DFT then relaxed. One cell's values scatter about the glass's. Springs kept the hot anions from pairing. So fast a quench leaves more disorder than a real glass has, and the composition may really crystallise or unmix. VASP then calculated the cells in r²SCAN+rVV10 at one k-point, without spin. A cell counts as relaxed if no force is over 0.15 eV/Å. A learned potential proposes how the ions follow a strain or a field, and directions in which it slides are pinned. That can leave one cell's modulus a fifth too high. The moduli are Voigt's averages, an upper bound. Neighbours are counted within 1.32 times the cation's usual distance to its three nearest anions, and their means are over the cations. The mean bond length averages each kind of bond's median. The formation energy is from the elements' crystals and molecules, whose runs had their own cutoff and k-meshes, with no correction. The electrons' responses are plain r²SCAN's. The spectrum is of independent electrons on a finer mesh, with the empty bands raised by HSE06's shift. Tauc's line is fitted where α is 30,000 to 200,000 per cm, and no gap is given where it ends well below the cells' lowest transitions. The index is at 633 nm, from ε∞ in a finite field, with that spectrum's dispersion.", "check_against_measurements": {"summary": "Against measurements on dense films and bulk glasses of oxides and oxynitrides, this method's mean error, and its root-mean-square error in a change, were: density 1% low and 5% (45 cases); Young's modulus 18% low and 21% (29 cases); index 1% high and 3% (34 cases); dielectric constant κ 3% low and 37% (76 cases); Tauc gap 13% low and 23% (31 cases, and 1 with no value). Over amorphous materials of all sorts, they were 1% high and 2% for 50 bond lengths, and 1% high and 13% for 53 coordination numbers. No formation energy or thermal conductivity was compared.", "properties": {"density": {"bar": "met", "least_change_taken_as_resolved": "12%"}, "Young's modulus": {"bar": "missed, with an error in a change of 21% (23% among films), against a bar of 11% and 64% for predicting no change", "least_change_taken_as_resolved": "26%"}, "refractive index": {"bar": "missed, with an error in a change of 4.1% among films, against a bar of 3.5% and 19% for predicting no change", "least_change_taken_as_resolved": "7%"}, "dielectric constant κ": {"bar": "missed, with an error in a change of 37% (45% among films), against a bar of 15% and 90% for predicting no change", "least_change_taken_as_resolved": "57%"}, "Tauc gap": {"bar": "missed, with an error in a change of 23%, against a bar of 9% and 39% for predicting no change", "least_change_taken_as_resolved": "26%"}, "mean bond length": {"bar": "missed, with an error in a change of 2.7% among films, against a bar of 2% and 22% for predicting no change", "least_change_taken_as_resolved": "4%"}, "mean coordination number": {"bar": "missed, with an error in a change of 13% (15% among films), against a bar of 10% and 69% for predicting no change", "least_change_taken_as_resolved": "17%"}}}, "caution": "Some of these results are doubtful; see the notes after them.", "atoms_in_the_cell": {"B": 2, "O": 64, "Si": 26, "Y": 6}, "density_g_per_cm3": 2.764, "youngs_modulus_gpa": 55.497, "mean_coordination": 4.176, "mean_bond_length_angstrom": 1.776, "formation_energy_ev_per_atom": -3.058, "static_dielectric_constant": 6.043, "refractive_index": 1.564, "tauc_gap_ev": 6.767, "bulk_modulus_gpa": 41.616, "shear_modulus_gpa": 21.717, "electronic_dielectric_constant": 2.413, "hse06_gap_between_levels_at_gamma_ev": 6.079, "failures": [], "structure_from_the_learned_potential": {"cubic_cell_side_angstrom": 11.176, "positions_angstrom": {"B": [[10.531, 6.481, 7.273], [4.655, 0.232, 10.881]], "O": [[2.379, 2.589, 6.354], [9.821, 2.568, 9.727], [4.194, 1.451, 0.137], [7.723, 2.409, 8.165], [2.819, 5.87, 8.157], [8.226, 8.525, 9.785], [1.204, 1.589, 4.334], [5.085, 5.302, 9.496], [4.957, 8.046, 2.448], [9.427, 6.444, 10.935], [9.419, 4.582, 1.585], [3.793, 9.409, 7.558], [0.289, 6.341, 4.355], [4.818, 2.889, 2.243], [8.586, 10.778, 4.558], [4.947, 5.019, 6.918], [2.602, 11.041, 5.828], [3.918, 1.589, 4.496], [10.826, 6.858, 1.884], [3.982, 8.281, 9.908], [2.735, 3.595, 0.675], [6.952, 4.667, 2.316], [9.717, 6.487, 6.28], [4.219, 9.072, 4.927], [6.122, 9.593, 8.842], [1.652, 9.816, 0.709], [2.492, 1.447, 2.092], [5.525, 2.59, 6.278], [1.674, 8.138, 2.848], [0.158, 10.203, 7.37], [0.467, 4.941, 0.23], [1.798, 5.449, 2.418], [4.516, 5.396, 1.923], [0.413, 11.144, 9.881], [4.082, 10.953, 9.703], [8.859, 5.695, 3.956], [8.166, 9.014, 7.152], [2.054, 1.024, 8.307], [8.654, 2.999, 3.374], [5.636, 10.698, 0.296], [2.662, 6.264, 0.051], [0.824, 10.622, 2.969], [3.443, 10.106, 2.694], [5.437, 4.432, 4.363], [11.033, 1.665, 1.984], [6.118, 10.141, 3.466], [0.984, 3.423, 8.509], [7.384, 4.353, 6.292], [10.736, 1.415, 7.655], [6.841, 6.603, 10.802], [0.309, 8.502, 10.154], [7.704, 4.874, 8.91], [0.11, 6.516, 8.236], [9.666, 8.23, 4.255], [6.578, 1.348, 4.259], [3.594, 3.34, 8.554], [9.732, 3.917, 7.48], [6.635, 7.111, 8.217], [7.81, 1.573, 10.89], [8.072, 0.181, 2.169], [8.606, 0.106, 8.945], [10.125, 10.212, 0.617], [8.13, 8.459, 1.175], [5.213, 11.176, 6.152]], "Si": [[1.966, 9.64, 2.279], [2.021, 5.017, 0.849], [3.59, 2.352, 1.31], [4.491, 9.541, 9.042], [10.658, 2.905, 8.357], [5.801, 4.133, 5.895], [5.324, 1.363, 5.271], [9.896, 6.725, 4.647], [8.234, 7.508, 11.077], [0.283, 9.887, 10.914], [2.299, 2.589, 7.97], [4.031, 4.893, 8.257], [7.307, 8.578, 8.383], [0.627, 0.229, 8.304], [6.554, 5.923, 9.299], [3.939, 10.139, 6.115], [8.105, 3.913, 7.661], [2.501, 1.399, 5.267], [10.355, 5.696, 0.835], [8.454, 1.637, 9.416], [0.933, 6.707, 2.917], [4.726, 9.3, 3.367], [1.082, 1.113, 2.79], [5.386, 4.355, 2.719], [7.312, 0.047, 3.641], [8.429, 4.507, 2.964]], "Y": [[9.305, 10.71, 6.763], [7.698, 10.487, 11.099], [9.62, 9.643, 2.689], [1.934, 7.322, 9.415], [4.698, 7.037, 0.644], [9.116, 2.162, 1.464]]}}, "structure_relaxed_by_dft": {"cubic_cell_side_angstrom": 11.152, "positions_angstrom": {"B": [[10.488, 6.431, 7.288], [4.651, 0.209, 10.87]], "O": [[2.351, 2.606, 6.348], [9.788, 2.549, 9.716], [4.23, 1.442, 0.148], [7.715, 2.388, 8.119], [2.787, 5.858, 8.143], [8.204, 8.51, 9.757], [1.191, 1.622, 4.305], [5.058, 5.31, 9.49], [4.974, 8.018, 2.458], [9.418, 6.421, 10.891], [9.408, 4.571, 1.575], [3.753, 9.399, 7.539], [0.288, 6.314, 4.362], [4.81, 2.892, 2.246], [8.573, 10.762, 4.544], [4.94, 5.038, 6.912], [2.564, 11.035, 5.802], [3.898, 1.609, 4.484], [10.813, 6.84, 1.878], [3.967, 8.254, 9.88], [2.74, 3.581, 0.655], [6.943, 4.653, 2.306], [9.689, 6.464, 6.284], [4.2, 9.063, 4.918], [6.102, 9.572, 8.802], [1.629, 9.773, 0.713], [2.498, 1.43, 2.075], [5.502, 2.611, 6.273], [1.679, 8.113, 2.862], [0.2, 10.172, 7.365], [0.479, 4.926, 0.215], [1.794, 5.416, 2.418], [4.502, 5.394, 1.897], [0.435, 11.145, 9.876], [4.066, 10.921, 9.69], [8.846, 5.667, 3.951], [8.156, 8.987, 7.114], [2.085, 1.023, 8.297], [8.648, 2.966, 3.346], [5.613, 10.614, 0.306], [2.657, 6.269, 0.056], [0.827, 10.604, 2.972], [3.447, 10.078, 2.671], [5.42, 4.455, 4.351], [11.019, 1.667, 1.945], [6.105, 10.134, 3.473], [0.994, 3.411, 8.533], [7.375, 4.356, 6.27], [10.739, 1.412, 7.644], [6.831, 6.591, 10.782], [0.267, 8.5, 10.117], [7.673, 4.84, 8.903], [0.071, 6.454, 8.268], [9.649, 8.211, 4.26], [6.56, 1.364, 4.259], [3.61, 3.34, 8.54], [9.722, 3.919, 7.48], [6.625, 7.089, 8.197], [7.757, 1.555, 10.845], [8.046, 0.188, 2.158], [8.603, 0.082, 8.919], [10.087, 10.226, 0.618], [8.129, 8.432, 1.175], [5.173, 0.021, 6.149]], "Si": [[1.962, 9.613, 2.282], [2.032, 5.003, 0.844], [3.597, 2.342, 1.303], [4.473, 9.517, 9.011], [10.645, 2.899, 8.357], [5.787, 4.152, 5.881], [5.301, 1.383, 5.267], [9.871, 6.701, 4.652], [8.229, 7.488, 11.046], [0.265, 9.881, 10.892], [2.308, 2.593, 7.969], [4.018, 4.9, 8.245], [7.294, 8.561, 8.35], [0.657, 0.232, 8.297], [6.537, 5.907, 9.284], [3.901, 10.132, 6.098], [8.091, 3.902, 7.638], [2.477, 1.424, 5.251], [10.343, 5.679, 0.823], [8.425, 1.615, 9.379], [0.936, 6.679, 2.925], [4.724, 9.28, 3.364], [1.082, 1.117, 2.769], [5.375, 4.362, 2.708], [7.295, 0.066, 3.635], [8.419, 4.481, 2.953]], "Y": [[9.329, 10.657, 6.733], [7.683, 10.456, 11.074], [9.587, 9.619, 2.689], [1.9, 7.309, 9.396], [4.689, 7.051, 0.635], [9.104, 2.145, 1.418]]}}, "notes_on_the_results": {"known_limit": "Over the 6 cells of amorphous Si₇₆Y₁₇B₇ oxide, 2 of the 14 B atoms have only two neighbours. The learned potential's fast quench often leaves such atoms, so boron's coordination here, and the properties that depend on it, needn't be a real glass's."}, "run_times": ["melt and quench on the learned potential PET-MAD-S 1.6 (with VASP's single points, to correct its pressure), 6 runs (98 atoms): 6,956 to 8,759 s each on 4 vCPUs (AMD EPYC).", "r²SCAN+rVV10 relaxation in VASP, 6 runs (98 atoms): 244 to 967 s each on 16 vCPUs (AMD EPYC, Intel Xeon).", "r²SCAN response to a field in VASP, 4 runs (98 atoms): 1,229 to 2,014 s each on 16 vCPUs (AMD EPYC).", "r²SCAN+rVV10 force constants in VASP, 4 runs (98 atoms): 377 to 905 s each on 16 vCPUs (AMD EPYC, Intel Xeon).", "r²SCAN+rVV10 elastic constants in VASP, 6 runs (98 atoms): 681 to 2,600 s each on 16 vCPUs (AMD EPYC, Intel Xeon).", "HSE06 levels in VASP, 4 runs (98 atoms): 123 to 208 s each on 16 vCPUs (AMD EPYC, Intel Xeon).", "r²SCAN optical spectrum in VASP, 4 runs (98 atoms): 477 to 693 s each on 16 vCPUs (AMD EPYC, Intel Xeon).", "r²SCAN response to a field in VASP (again, by damped steps, as the Born charges had missed their sum rule) (98 atoms): 1,943 s on 16 vCPUs (AMD EPYC)."]}